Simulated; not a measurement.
{"material": "amorphous SiO₂/largely crystalline HfO₂ with an oxide layer of 75% La and 25% Hg", "family": "dipole layers between amorphous silica and largely crystalline hafnia", "design": {"dopant": "La", "codopant": "Hg", "share": 25}, "added_cations_1e14_per_cm2": {"Hg": 1.81, "La": 5.44}, "method": "Learned potentials made this structure. NEP89 quenched the two films, and PET-MAD relaxed them, and then, with every mass set to 25 u, melted the middle of the stack at 5000 K, held it at 3200 K for 4.5 ps, cooled it to 1400 K in 9 ps and then to 100 K, and relaxed it. r²SCAN at 500 eV (PAW, Γ point, dipole correction) then relaxed it for up to 12 steps, towards 0.12 eV/Å. Atoms tagged 0 stayed where the potentials put them, and those tagged 2 moved as one body. The undoped stacks' and crystalline oxides' values were calculated beforehand in the DFT code, with the same PAW files. A threshold shift is the vacuum step of a blank, which is the same stack with a layer of HfO₂, less this stack's.", "check_against_measurements": "This method missed its check: for six elements, differences between mean shifts were 0.32 V off, where 0.25 was allowed and predicting no change gives 0.44. That supports a large change's direction, and not its size. The other quantities are unchecked. No measured shift was compared for Hg.", "limits": "There is no silicon channel, gate metal or fixed charge, and the layer was put at the interface by hand. The potentials have no explicit long-range electrostatics. PET-MAD's energies favour large dipoles more than r²SCAN's do, so it probably exaggerates differences between layers. The slab's free faces can set its gap. The melt's height is fixed by an assumed volume for each oxide, which the added thickness mostly repeats.", "note": "This is one small glass. Its step scatters from glass to glass by 0.6 to 1.2 V, depending on the layer, so only the mean of many is a prediction. A state's shares are as the DFT code divides it among the atoms, and another division would give other shares.", "zero_of_the_shifts": "The blank only adds HfO₂ to HfO₂, which should shift nothing, yet its vacuum step lies 0.26 ± 0.05 V from that of the stack with no layer, for an unknown cause. So the zero of these shifts is unsure by about that much, and those from the blank were mostly more negative than the measured ones.", "threshold_shift_of_all_cells_V": {"mean": -0.756, "standard_error": 0.068, "cells": 102, "mean_from_the_stack_with_no_layer": -0.483}, "r2SCAN": {"vacuum_step_hafnia_less_silica_eV": -1.401, "slab_gap_eV": 3.383, "highest_filled_state_shares": {"Si": 0.03, "O": 0.35, "Hf": 0.0, "La": 0.0, "Hg": 0.62}, "lowest_empty_state_shares": {"Si": 0.07, "O": 0.51, "Hf": 0.01, "La": 0.04, "Hg": 0.38}, "threshold_shift_V": -0.531, "largest_force_left_eV_per_angstrom": 1.94, "dopants": {"Hg": {"effective_coordination_number": 6.53, "oxygen_bond_angstrom": 2.567, "share_of_its_oxygens_on_Si": 1.0, "share_of_its_oxygens_on_Hf": 0.0}, "La": {"effective_coordination_number": 5.09, "oxygen_bond_angstrom": 2.394, "share_of_its_oxygens_on_Si": 0.43, "share_of_its_oxygens_on_Hf": 0.65}}, "Si_O_Si_bridges": 41, "oxygens_on_one_Si": 14, "O_O_bonds": 1}, "structure_from_the_learned_potentials": {"cell_angstrom": [10.5, 10.5, 29.0], "elements": "Si O O O O Si Si O O O Si O Si O O Si Si O Si Si O O O O O O O Si O O Si O O O O O O O Si O Si Si O O Si O Si O O O O Si O O O O Si O O O Si O O Si O O Si O O Si Si Si O Hf Hf O O O O O O O O Hf O Hf O O O O O Hf O Hf O Hf O O O O O Hf Hf O O Hf Hf O O O O O Hf Hf O O O O Hf Hf O O O O Hf Hf O O O O Hf Hf O O Hf Hf O Hf Hf O O O Hf O La O O O O Hg Hg O O O O O La La O La La O La", "tags": "0000010110110111001010101011001011000011011001010110110111100001101001002212221211111122212121211221211122121112221111221221121112222221122122111111111111111111111", "positions_angstrom": [[2.89, 8.423, 5.69], [7.888, 6.806, 6.039], [8.286, 2.009, 7.017], [9.665, 8.575, 5.542], [4.387, 8.602, 5.115], [1.241, 1.95, 12.61], [6.776, 9.222, 8.572], [4.059, 3.021, 9.761], [10.156, 5.522, 14.513], [8.072, 8.752, 7.708], [0.805, 9.66, 12.299], [2.134, 4.438, 10.962], [1.938, 3.24, 6.757], [7.257, 0.156, 9.122], [3.18, 6.378, 19.092], [3.005, 4.33, 12.38], [1.843, 8.073, 8.232], [3.144, 2.26, 6.278], [5.274, 2.535, 17.262], [1.388, 6.0, 6.232], [6.257, 2.099, 10.468], [4.971, 0.527, 5.525], [4.183, 9.361, 11.204], [1.742, 9.541, 5.333], [8.441, 4.142, 13.043], [8.966, 5.626, 8.227], [2.877, 5.232, 13.686], [8.941, 5.618, 13.442], [0.643, 9.047, 7.69], [0.4, 2.81, 6.453], [10.281, 1.061, 10.183], [2.182, 4.626, 5.994], [6.332, 5.725, 10.388], [0.094, 2.22, 13.703], [7.006, 9.18, 5.28], [5.868, 2.868, 5.97], [1.496, 6.551, 7.764], [10.315, 5.756, 5.935], [3.037, 8.172, 11.144], [6.257, 8.396, 9.838], [8.16, 8.385, 6.114], [7.276, 0.869, 10.558], [7.754, 6.35, 14.35], [10.125, 0.452, 6.063], [8.85, 5.644, 6.603], [0.162, 10.073, 10.814], [0.329, 9.528, 6.152], [2.207, 8.126, 9.763], [4.987, 1.571, 8.029], [8.786, 1.349, 10.791], [3.908, 6.865, 11.382], [9.874, 1.693, 7.034], [10.232, 9.433, 13.46], [6.691, 10.276, 11.64], [2.157, 7.042, 5.255], [5.624, 1.056, 16.63], [5.76, 8.903, 11.322], [3.864, 5.428, 9.331], [1.86, 8.427, 12.213], [5.635, 9.435, 7.445], [4.702, 1.822, 6.436], [6.578, 3.609, 8.331], [3.113, 8.473, 7.307], [4.826, 5.663, 10.704], [2.629, 2.784, 12.855], [1.97, 3.516, 8.342], [2.898, 4.14, 9.538], [10.328, 1.296, 8.519], [8.047, 4.34, 6.139], [5.506, 2.66, 9.148], [7.188, 3.207, 6.861], [5.518, 9.542, 5.832], [3.426, 2.071, 22.057], [10.425, 0.601, 23.45], [1.619, 7.515, 18.438], [6.921, 2.071, 22.062], [5.17, 4.558, 23.827], [5.176, 7.0, 23.878], [5.18, 8.466, 20.247], [5.177, 9.808, 23.823], [0.325, 9.138, 18.01], [8.738, 9.108, 20.206], [8.407, 5.401, 18.872], [3.578, 9.935, 19.73], [5.217, 0.509, 19.726], [10.233, 4.585, 19.687], [10.422, 4.599, 21.87], [10.42, 7.322, 22.065], [10.43, 9.85, 21.866], [8.642, 8.781, 15.94], [1.678, 9.805, 23.821], [4.87, 7.157, 17.903], [3.423, 4.6, 21.872], [3.517, 4.431, 19.479], [10.423, 2.074, 22.064], [8.681, 2.305, 17.709], [0.379, 6.364, 19.438], [3.423, 7.32, 22.068], [8.671, 4.558, 23.826], [6.348, 8.784, 17.93], [6.928, 7.318, 22.059], [6.859, 4.341, 19.7], [8.72, 2.707, 14.39], [1.647, 3.531, 20.164], [1.677, 1.747, 23.874], [3.426, 0.601, 23.448], [7.183, 10.039, 16.605], [8.669, 7.003, 23.885], [6.422, 6.476, 16.656], [1.605, 1.406, 16.429], [8.63, 3.236, 20.207], [3.429, 9.845, 21.867], [6.924, 5.852, 23.454], [8.672, 3.188, 22.352], [5.138, 3.431, 20.352], [3.843, 6.454, 16.305], [6.288, 9.824, 14.801], [5.049, 3.366, 15.842], [6.922, 0.603, 23.453], [8.673, 8.438, 22.35], [10.354, 3.581, 17.925], [1.671, 4.555, 23.826], [8.677, 9.811, 23.818], [5.416, 5.492, 18.945], [1.629, 2.276, 18.174], [1.673, 8.436, 22.35], [1.655, 8.738, 20.245], [2.321, 4.235, 17.782], [10.226, 1.253, 18.641], [5.171, 1.752, 23.88], [5.172, 3.19, 22.352], [5.176, 8.436, 22.351], [1.667, 6.997, 23.88], [6.924, 9.848, 21.869], [10.419, 5.851, 23.456], [6.764, 9.772, 19.719], [2.034, 0.714, 19.479], [1.674, 3.189, 22.35], [3.42, 5.85, 23.457], [8.446, 3.684, 16.078], [8.671, 1.751, 23.879], [6.924, 4.596, 21.871], [0.049, 10.071, 19.714], [7.731, 0.507, 18.363], [1.749, 5.116, 15.736], [9.099, 6.61, 12.143], [1.761, 0.408, 12.791], [0.822, 6.913, 16.69], [7.084, 1.845, 13.795], [2.754, 0.51, 9.136], [8.582, 6.031, 10.181], [4.562, 4.509, 11.904], [6.096, 7.925, 12.502], [3.393, 8.757, 18.089], [0.724, 2.082, 11.042], [3.976, 2.585, 18.224], [8.758, 6.29, 16.663], [0.283, 10.139, 15.921], [8.823, 1.084, 16.035], [5.411, 5.569, 14.882], [5.148, 1.246, 14.33], [6.67, 3.025, 18.076], [7.974, 8.635, 13.607]]}, "structure_after_r2SCAN": {"cell_angstrom": [10.5, 10.5, 29.0], "elements": "Si O O O O Si Si O O O Si O Si O O Si Si O Si Si O O O O O O O Si O O Si O O O O O O O Si O Si Si O O Si O Si O O O O Si O O O O Si O O O Si O O Si O O Si O O Si Si Si O Hf Hf O O O O O O O O Hf O Hf O O O O O Hf O Hf O Hf O O O O O Hf Hf O O Hf Hf O O O O O Hf Hf O O O O Hf Hf O O O O Hf Hf O O O O Hf Hf O O Hf Hf O Hf Hf O O O Hf O La O O O O Hg Hg O O O O O La La O La La O La", "tags": "0000010110110111001010101011001011000011011001010110110111100001101001002212221211111122212121211221211122121112221111221221121112222221122122111111111111111111111", "positions_angstrom": [[2.89, 8.423, 5.69], [7.888, 6.806, 6.039], [8.286, 2.009, 7.017], [9.665, 8.575, 5.542], [4.387, 8.602, 5.115], [1.198, 2.102, 12.53], [6.776, 9.222, 8.572], [4.077, 3.09, 9.774], [10.255, 6.202, 14.369], [8.072, 8.752, 7.708], [0.886, 9.791, 12.234], [2.088, 4.569, 10.829], [1.938, 3.24, 6.757], [7.264, 0.176, 9.072], [2.816, 6.961, 18.306], [2.869, 4.532, 12.268], [1.843, 8.073, 8.232], [3.144, 2.26, 6.278], [5.202, 3.337, 16.598], [1.388, 6.0, 6.232], [6.239, 2.124, 10.453], [4.971, 0.527, 5.525], [4.152, 9.458, 11.121], [1.742, 9.541, 5.333], [8.766, 4.663, 12.792], [8.966, 5.626, 8.227], [2.604, 5.597, 13.398], [9.075, 6.175, 13.249], [0.643, 9.047, 7.69], [0.4, 2.81, 6.453], [10.309, 1.115, 10.145], [2.182, 4.626, 5.994], [6.398, 5.794, 10.594], [0.001, 2.325, 13.58], [7.006, 9.18, 5.28], [5.868, 2.868, 5.97], [1.496, 6.551, 7.764], [10.315, 5.756, 5.935], [3.042, 8.242, 11.096], [6.267, 8.42, 9.863], [8.16, 8.385, 6.114], [7.287, 0.92, 10.478], [7.833, 6.848, 14.138], [10.125, 0.452, 6.063], [8.85, 5.644, 6.603], [0.221, 10.147, 10.775], [0.329, 9.528, 6.152], [2.162, 8.071, 9.777], [4.987, 1.571, 8.029], [8.798, 1.342, 10.775], [3.972, 6.967, 11.342], [9.874, 1.693, 7.034], [10.272, 9.618, 13.359], [6.65, 10.352, 11.56], [2.157, 7.042, 5.255], [5.508, 1.844, 16.092], [5.696, 8.981, 11.289], [3.945, 5.468, 9.301], [1.932, 8.558, 12.221], [5.635, 9.435, 7.445], [4.702, 1.822, 6.436], [6.578, 3.609, 8.331], [3.113, 8.473, 7.307], [4.862, 5.718, 10.689], [2.532, 3.007, 12.822], [1.97, 3.516, 8.342], [2.924, 4.198, 9.469], [10.328, 1.296, 8.519], [8.047, 4.34, 6.139], [5.489, 2.675, 9.12], [7.188, 3.207, 6.861], [5.518, 9.542, 5.832], [3.179, 2.816, 21.639], [10.178, 1.345, 23.032], [1.417, 8.425, 17.98], [6.674, 2.815, 21.643], [4.924, 5.303, 23.409], [4.929, 7.744, 23.46], [4.917, 9.261, 19.836], [4.93, 10.552, 23.405], [-0.009, 9.921, 17.676], [8.462, 9.822, 19.792], [8.164, 6.167, 18.542], [3.374, 10.689, 19.338], [4.932, 1.304, 19.198], [9.981, 5.363, 19.288], [10.175, 5.343, 21.452], [10.173, 8.066, 21.646], [10.184, 10.594, 21.448], [8.475, 9.422, 15.63], [1.431, 10.549, 23.403], [4.757, 7.916, 17.42], [3.176, 5.344, 21.453], [3.343, 5.329, 19.334], [10.176, 2.818, 21.646], [8.471, 3.035, 17.378], [0.095, 7.061, 18.641], [3.177, 8.064, 21.649], [8.424, 5.303, 23.407], [6.149, 9.552, 17.514], [6.681, 8.062, 21.64], [6.618, 5.118, 19.287], [8.715, 3.182, 14.103], [1.469, 4.384, 19.7], [1.431, 2.491, 23.455], [3.179, 1.345, 23.03], [7.063, 10.785, 16.172], [8.423, 7.747, 23.466], [6.322, 7.134, 16.357], [1.433, 1.983, 16.242], [8.373, 3.975, 19.738], [3.183, 10.589, 21.448], [6.677, 6.596, 23.036], [8.425, 3.933, 21.934], [4.884, 4.146, 19.886], [3.823, 7.305, 15.727], [6.194, 10.449, 14.419], [4.877, 4.182, 15.276], [6.676, 1.347, 23.034], [8.426, 9.183, 21.931], [10.315, 4.367, 17.551], [1.424, 5.299, 23.408], [8.431, 10.556, 23.399], [5.168, 6.426, 18.806], [1.308, 2.864, 17.919], [1.426, 9.18, 21.931], [1.389, 9.439, 19.834], [2.912, 4.438, 17.344], [9.962, 2.055, 18.426], [4.924, 2.496, 23.462], [4.926, 3.935, 21.934], [4.93, 9.181, 21.932], [1.42, 7.741, 23.461], [6.677, 10.592, 21.451], [10.172, 6.595, 23.037], [6.51, 10.554, 19.29], [1.755, 1.435, 19.241], [1.427, 3.933, 21.932], [3.174, 6.594, 23.039], [8.339, 4.247, 15.734], [8.425, 2.496, 23.461], [6.678, 5.34, 21.452], [-0.253, 10.806, 19.378], [7.458, 1.328, 18.002], [1.794, 6.099, 15.451], [9.133, 7.169, 11.947], [1.78, 0.585, 12.764], [0.867, 8.095, 16.092], [7.11, 2.426, 13.371], [2.689, 0.529, 9.074], [8.684, 6.309, 10.083], [4.476, 4.604, 11.932], [5.974, 8.12, 12.582], [3.211, 9.52, 17.683], [0.692, 2.204, 10.982], [3.708, 3.276, 17.568], [8.713, 7.097, 16.416], [0.225, 10.669, 15.497], [8.694, 1.684, 15.768], [5.429, 6.389, 14.334], [5.101, 1.851, 13.668], [6.399, 3.87, 17.601], [7.976, 9.125, 13.328]]}, "run_times": ["melt and quench of 2 cells with the learned potential PET-MAD, 64 runs (163 atoms): 2,840 to 6,545 s each on 4 vCPUs (AMD EPYC, Intel Xeon).", "r²SCAN relaxation, 112 runs (163 atoms): 130 to 1,193 s each on 16 vCPUs (AMD EPYC, Intel Xeon).", "HSE06 single point, 4 runs (163 atoms): 837 to 1,008 s each on 16 vCPUs (Intel Xeon)."]}